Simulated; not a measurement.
{"formula": "C7H7N13O7", "space_group": "P-1", "property": "Bader charges", "method": {"name": "r²SCAN+rVV10, with Bader's analysis of the density", "program": "our DFT code", "known_error": "In our tests on over 100 crystals, our DFT code's and VASP's mean charges of an element differed by 0.01 e in the median, and by about 0.3 e at most, in perchlorates, where our DFT code's match a calculation with all the electrons."}, "notes": ["Sites are numbered by element in the order of the structure's list, and are given only where an element's atoms differ by 0.05 e or more.", "A Bader charge is not an oxidation state: in a salt it's usually smaller, and in an alloy it also counts how the atoms share the space.", "Our own script averages the atoms' charges, and gives any maximum of the density on a bond between two like atoms of a non-metal or metalloid to those atoms.", "The remaining notes are on the crystal's structure and ground state.", "In a crystal of molecules, the gap in r²SCAN+rVV10 was typically 35 to 45% narrower than by G₀W₀ in our tests."], "structure": {"cell": {"a": 8.337, "b": 8.748, "c": 9.876, "alpha": 83.43, "beta": 66.9, "gamma": 76.4}, "sites": [["C", "2i", 0.0036, 0.3138, 0.1491], ["C", "2i", 0.1222, 0.5475, 0.6529], ["C", "2i", 0.1742, 0.2692, 0.552], ["C", "2i", 0.2118, 0.4179, 0.5529], ["C", "2i", 0.308, 0.1975, 0.4254], ["C", "2i", 0.3512, 0.0444, 0.3628], ["C", "2i", 0.4499, 0.8634, 0.1974], ["H", "2i", 0.002, 0.1013, 0.2758], ["H", "2i", 0.0636, 0.4373, 0.8698], ["H", "2i", 0.2497, 0.8475, 0.9467], ["H", "2i", 0.3032, 0.6637, 0.9522], ["H", "2i", 0.4147, 0.6837, 0.3624], ["H", "2i", 0.4309, 0.1, 0.1265], ["H", "2i", 0.4749, 0.7131, 0.7364], ["O", "2i", 0.0012, 0.0868, 0.6225], ["O", "2i", 0.0948, 0.6953, 0.2583], ["O", "2i", 0.1391, 0.028, 0.0542], ["O", "2i", 0.2038, 0.1175, 0.8281], ["O", "2i", 0.2964, 0.7539, 0.8868], ["O", "2i", 0.3517, 0.4061, 0.0712], ["O", "2i", 0.4236, 0.4345, 0.8346], ["N", "2i", 0.0219, 0.7789, 0.7297], ["N", "2i", 0.0179, 0.2162, 0.6458], ["N", "2i", 0.0594, 0.5379, 0.8024], ["N", "2i", 0.0735, 0.2876, 0.0039], ["N", "2i", 0.1015, 0.694, 0.6055], ["N", "2i", 0.1395, 0.1392, 0.9619], ["N", "2i", 0.3498, 0.9109, 0.4376], ["N", "2i", 0.3566, 0.4362, 0.4356], ["N", "2i", 0.4105, 0.0205, 0.2149], ["N", "2i", 0.4105, 0.3034, 0.361], ["N", "2i", 0.4103, 0.8, 0.3344], ["N", "2i", 0.419, 0.3517, 0.9461], ["N", "2i", 0.4835, 0.1957, 0.9379]], "relaxed_in": "r²SCAN+rVV10", "starting_structure": "a measured one from the Crystallography Open Database"}, "values": {"mean_charges_e": {"C": 1.03, "H": 0.58, "O": -0.62, "N": -0.53}, "charges_of_unlike_sites_e": {"C1": 1.68, "C2": 1.15, "C3": 0.41, "C4": 0.61, "C5": 0.57, "C6": 1.15, "C7": 1.66, "H1": 0.56, "H2": 0.56, "H3": 0.63, "H4": 0.61, "H5": 0.55, "H6": 0.55, "H7": 0.58, "O1": -0.51, "O2": -0.48, "O3": -0.56, "O4": -0.52, "O5": -1.22, "O6": -0.52, "O7": -0.54, "N1": -0.85, "N2": 0.33, "N3": -1.33, "N4": -0.71, "N5": -0.68, "N6": 0.65, "N7": -0.65, "N8": -0.64, "N9": -1.32, "N10": -0.83, "N11": -0.83, "N12": 0.66, "N13": -0.72}, "mean_basin_volumes_Å3": {"C": 6.9, "H": 2.1, "O": 15.3, "N": 11.5}}, "ground_state": {"method": "r²SCAN+rVV10", "program": "our DFT code", "energy_above_hull_meV_per_atom": 471, "magnetic_order": "none"}, "run_times": {"this_property": ["Our DFT code, r²SCAN+rVV10 single point with Bader charges (68 atoms, 75 k-points): 73 s on 16 vCPUs (Intel Xeon)."]}}